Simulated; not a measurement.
{"formula": "BaZnO2", "space_group": "P3_121", "property": "point defect", "of": {"defect": "Cl on O's site"}, "method": {"name": "HSE06 supercell at one k-point, with the atoms held where r²SCAN left them after a search in PBEsol, and corrected for its size", "program": "VASP 6.6.1, with our DFT code for the band gap and the permittivities, and pydefect 0.10.1 for the correction", "known_error": "Twenty donors' levels were 0.13 eV from measured ones on average, but the eight deeper than 0.1 eV were 0.3 off and the worst 1.2."}, "notes": ["Charges from +1 to −1 were calculated, in a supercell of 72 atoms whose images lie 10.2 Å apart. There, at one mean-value k-point, away from Γ, VASP relaxed eight defect structures with PBEsol, and then, with r²SCAN, the best at each charge that the defect held. A relaxation stops, often at its first step in the second functional, once it is predicted to gain under 4 meV more in the first or 8 meV in the second, and that gain is counted. One that runs out of steps may have up to 50 meV left. The size correction (after Kumagai and Oba) uses a static permittivity of 13.2 to 14.4 by axis.", "Only the nearest neighbours are listed, so longer bonds may be left out.", "The remaining notes are on the crystal's structure and ground state.", "The gap in r²SCAN is typically 20 to 30% too narrow, by our tests."], "caution": "Some of these results are doubtful; see the notes after them.", "values": {"host_band_gap_eV": 3.94, "stable_charges": [1, 0], "further_charges_may_be_stable": true, "transition_levels": [{"charges": "+1/0", "above_valence_band_eV": null, "below_conduction_band_eV": null}]}, "structure": {"cell": {"a": 5.88, "c": 6.729}, "sites": [["Ba", "3a", 0.3458, 0, "1/3"], ["Zn", "3b", 0.4162, 0, "5/6"], ["O", "6c", 0.1269, 0.7035, 0.9592]], "relaxed_in": "r²SCAN", "starting_structure": "a measured one from the Crystallography Open Database"}, "ground_state": {"method": "r²SCAN", "program": "our DFT code", "energy_above_hull_meV_per_atom": 0, "magnetic_order": "none"}, "notes_on_the_results": {"notes": ["VASP then ran HSE06 on two of the defect's structures and on the perfect cell, with the atoms held. Those are the states that were stable in r²SCAN or might become so, and the hybrid hasn't tested any other charge. The valence-band top is the perfect cell's highest level, moved by r²SCAN's step from its k-point to the true top, and the gap of 3.9 eV is HSE06's by our DFT code.", "As the Fermi level rises through the gap, the defect's charge goes from +1 to 0. (+1/0) isn't settled: at a charge of 0, the study in r²SCAN, with self-interaction taken out, traps its electron, and the hybrid binds it less than that study does, and by under 0.6 eV if at all, on a structure from that study. It isn't known whether the defect can turn negative.", "Counting from the valence-band top, the study from r²SCAN's energies, in the same gap, has (+1/0) at 3.62 eV. That study's energy at a charge of 0 isn't plain r²SCAN's, whose self-interaction tends to spread a carrier. The trapped electron's energy is taken from its orbital, as calculated in the same structure without that carrier. Not all of that study's levels are settled.", "At a charge of +1, it has 2 Zn at 2.28 to 2.58 Å and 3 Ba at 2.91 to 3.26 Å, where O had 2 Zn at 1.92 to 2.02 Å and 3 Ba at 2.66 to 2.96 Å, and lies 0.3 Å off the site.", "With self-interaction taken out, the study in r²SCAN traps an electron 0.32 eV from the conduction-band bottom, at a charge of 0. Methods can differ by half an eV or more on such a carrier, even on one structure.", "These further numbers aren't settled. A state at a charge of 0 isn't counted, since a carrier is bound less than in r²SCAN with its self-interaction taken out. If it is counted, then by HSE06's own states, at +1 and 0, (+1/0) lies 0.03 eV inside the conduction band.", "No starting structure put a second electron into the first one's distortion, so a state with two may lie lower than any here, which would deepen its level or add one.", "HSE06 often makes so wide a gap too narrow, by a few tenths of an eV or, in the widest, by over 2 eV, so levels may lie further from one edge or both than is given, and one just inside the true gap may be missed."]}, "run_times": {"this_property": ["Our DFT code, r²SCAN single point (12 atoms, 4×4×4 k-mesh): 11 s on 4 vCPUs (Intel Xeon Platinum 8488C).", "Our DFT code, HSE06 single point with band energies (12 atoms, 4×4×4 k-mesh, bands at 1 k-point): 26 s on 16 vCPUs (AMD EPYC).", "Our DFT code, r²SCAN single point with band energies (12 atoms, 5×5×5 k-mesh, bands at 4 k-points): 8 s on 4 vCPUs (AMD EPYC 9R45).", "Our DFT code, r²SCAN DFPT Γ-point phonons, permittivity and Born charges with their ground state (12 atoms, 100 k-points, 100-point k-mesh for the density and further k-points of its own for the field's response): 86 s on 4 vCPUs (AMD EPYC 9R45).", "pydefect, finite-size charge corrections, 11 runs: 2 to 4 s each on 4 vCPUs, summing to 29 s.", "Its runs, timed or not, include those on the perfect crystal, and the semilocal search for the defect's structures."]}}